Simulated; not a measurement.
{"property": "adsorption energy", "adsorbate": "MoF6", "adsorbate_name": "molybdenum hexafluoride", "adsorbate_formula": "F6Mo", "surface": "bare β-Ga₂O₃(010)", "series": ["Adsorption of compounds of Mo on bare β-Ga₂O₃(010), changing the ligands", "Adsorption of the compounds MF6 on bare β-Ga₂O₃(010), changing the central atom M", "Adsorption of MoF6 on bare oxides, changing the oxide", "Adsorption of MoF6 on β-Ga₂O₃(010), changing how the surface is ended"], "definition": "The energy of the slab with one adsorbate, less those of the relaxed clean slab and the free adsorbate, so that a negative one means binding. It has no zero-point, thermal or spin–orbit term.", "method": "Plane-wave PAW DFT, with a dipole correction and Gaussian smearing of 0.01 eV, extrapolated to none. r²SCAN+rVV10 relaxed the slabs at a cutoff of 570 eV with the Γ point. rev-vdW-DF2, RPBE-D3, HSE06-D3 and ωB97M-V are self-consistent single points on those structures, at 510 eV (570 for ωB97M-V). D3 is the dftd3 library's, with zero damping for RPBE and Becke–Johnson damping for HSE06. The free adsorbate is in a box, at Γ. The DFT code's cutoffs are the middle of a smooth edge, and its single points have its search for lower electronic states. The slab's runs have no spin, and that with the adsorbate was tested for a magnetic state.", "slab": "The slab was cut from the bulk crystal, with 6 planes, of which the lowest 2 are held. Its back is bare and relaxed. Its cell has 48 Ga and 72 O, and one adsorbate on one side, which is 0.73 per nm².", "search": "The learned potential PET-MAD with D3 and another learned potential proposed poses from 240 starts and 48 further moves. DFT took a few steps in 12 trials, and went on to relax 3. The search was for the whole molecule, and didn't look for its reactions, whose products may lie much lower. Starts were put in contact, so a barrier may lie between the gas and a structure here.", "known_errors": "Against 25 measured energies of small molecules on bare MgO, TiO₂ and ZnO, r²SCAN+rVV10 passed our check. It missed them by 0.12 eV on average (20% of their mean), always binding too strongly, and changes between like cases by 0.08 eV (23%). The other methods' errors in the energies were 9% in rev-vdW-DF2, 17% in RPBE-D3, 24% in HSE06-D3 and 19% in ωB97M-V. None of those adsorbates had F or Mo, so this case counts as unchecked. In 76 adsorptions of molecules on silicon and, less often, its oxide and nitride, mostly weak ones, the mean differences from our values corrected to CCSD(T) were 8% (0.05 eV) for r²SCAN+rVV10, 10% for rev-vdW-DF2, 12% for ωB97M-V, 15% for RPBE-D3 and 17% for HSE06-D3. In 70 random cases, two searches that were at least as thorough as this one differed by over 0.05 eV in five (by up to 1.2 eV, or about 50%), and in a sixth only one of them found a minimum with the molecule whole. So a lower structure is missed in a few per cent or more. In 25 cases, 1.3 to 2 times the area moved the energy by 0.02 eV on average (1%), and 0.19 at most. In 27 cases on nine crystalline faces, a slab half as thick again moved it by 0.01 eV on average (1%) and 0.08 at most, but on rutile TiO₂(110) the thickness moved it by up to 0.3 eV (12%).", "notes": ["The energies here count from a higher, metastable form."], "doubts": ["Some of these results are doubtful; see the notes after them."], "adsorption_energy_eV": {"r²SCAN+rVV10": -3.11, "rev-vdW-DF2": -2.32, "RPBE-D3": -2.02, "HSE06-D3": -2.97, "ωB97M-V": -3.14}, "agreement": "The 5 functionals agree on the sign. They span 1.12 eV, or 36% of r²SCAN+rVV10's value.", "lower_product_from_another_start": {"about": "So in r²SCAN+rVV10 the whole adsorbate is at best metastable. The barrier to this wasn't calculated and may be high, and other products may lie lower.", "binding": "It is split into F4Mo (bonded to the surface's Ga and O) and 2 × F (bonded to the surface's Ga). Within the adsorbate 2 Mo–F bonds opened. Within the slab 3 Ga–O bonds opened and 1 Ga–O bond formed.", "energy_from_the_same_zero_eV": {"r²SCAN+rVV10": -5.08, "rev-vdW-DF2": -4.2, "RPBE-D3": -3.98, "HSE06-D3": -5.07, "ωB97M-V": -5.18}}, "in_r²SCAN+rVV10": {"geometry": {"about": "A bond here is a distance within 0.4 Å of the sum of two covalent radii, or 0.3 Å with H.", "binding": "Its Mo is bonded to 1 O of the surface; 3 of its F are each bonded to 1 Ga of the surface. Within the slab 2 Ga–O bonds opened and 2 Ga–O bonds formed.", "bonds_to_the_surface": {"adsorbate Mo (which had bonds to 6 F) to surface O (which had bonds to 3 Ga)": {"ang": [1.73], "bond_index_ICOBI": [1.57]}, "adsorbate F (which had bonds to 1 Mo) to surface Ga (which had bonds to 4 O)": {"ang": [1.83], "bond_index_ICOBI": [0.51]}, "adsorbate F (which had bonds to 1 Mo) to surface Ga (which had bonds to 3 O)": {"ang": [1.86, 1.87], "bond_index_ICOBI": [0.44, 0.45]}}, "height_of_its_lowest_F_over_the_outermost_O_ang": 1.4, "its_most_changed_bonds_free_and_adsorbed_ang": {"Mo–F": [[1.829, 2.173], [1.829, 2.114], [1.829, 2.1], [1.829, 1.862]]}, "largest_move_in_the_slab_but_for_H_ang": {"Ga": 1.51}, "shortest_distance_to_its_periodic_images_ang": 8.3}, "parts_of_the_energy_eV": {"straining_the_slab": 5.0, "straining_the_adsorbate": 4.62, "joining_the_two_in_those_shapes": -12.73}, "rVV10's_term_within_the_whole_eV": -0.42, "bader_charges_e": {"net_on_the_adsorbate's_atoms": -0.64, "at_its_closest_bonds_before_and_after": {"adsorbate Mo (which had bonds to 6 F)": [3.25, 3.08], "surface O (which had bonds to 3 Ga)": [-1.25, -0.9], "surface Ga (which had bonds to 4 O)": [1.92, 1.98], "adsorbate F (which had bonds to 1 Mo)": [-0.54, -0.7]}}, "dipole_of_the_free_adsorbate_debye": 0.0, "shift_of_the_vacuum_level_on_adsorption_eV": 0.7, "structure": {"about": "In Å, from the slab's nearest atom, with z along the outward normal.", "cell_ang": [[11.595, 0.0, 0.0], [-2.913, 11.854, 0.0], [0.0, 0.0, 29.0]], "adsorbate": ["Mo -0.07 -0.08 1.72", "F -0.06 -1.12 3.26", "F -0.14 2.05 1.31", "F 1.46 0.66 2.35", "F -1.67 0.53 2.32", "F 1.29 -1.63 1.35", "F -1.24 -1.77 1.24"], "nearest_atoms_of_the_slab": ["O 0.00 0.00 0.00", "Ga 0.05 2.73 -0.38", "Ga 2.33 -1.55 -0.19", "Ga -1.35 -2.93 -0.22", "O -2.64 0.28 -0.23", "O 2.77 -3.40 -0.23", "O 0.03 4.48 -0.13", "O 3.16 -0.02 -0.21", "O -2.87 -3.82 -0.15", "O -1.35 -1.81 -1.72", "O 0.12 -4.04 -0.26", "O 1.33 -1.81 -1.74", "O -1.27 2.13 -1.65", "O 1.32 2.24 -1.68", "Ga -1.55 0.10 -1.71", "Ga 1.46 -3.69 -1.75", "Ga -4.25 -0.32 -0.47", "O -2.85 4.26 -0.15"]}}, "orbital_levels_from_the_vacuum_eV": {"about": "A thin slab's edges differ from a thick crystal's, and may be those of either face. An empty level within 1.2 eV of the vacuum is left out.", "r²SCAN+rVV10": {"clean_slab_over_the_whole_zone": {"highest_filled": -6.41, "lowest_empty": -4.49}, "free_adsorbate": {"highest_filled": -11.13, "lowest_empty": -6.26}, "with_the_adsorbate_on_the_mesh": {"highest_filled": -7.07, "lowest_empty": -5.67, "shares_of_those_on_the_adsorbate": [0.0, 0.88]}}, "HSE06": {"clean_slab_over_the_whole_zone": {"highest_filled": -7.19, "lowest_empty": -4.08}, "free_adsorbate": {"highest_filled": -12.32, "lowest_empty": -6.09}, "with_the_adsorbate_on_the_mesh": {"highest_filled": -7.9, "lowest_empty": -5.38, "shares_of_those_on_the_adsorbate": [0.0, 0.88]}}}, "notes_on_the_results": {"doubts": ["It counts as whole, but has 1 Mo–F bond stretched by over 18%, and so has gone part of the way to a reaction."]}, "runs_below": "They are those on the slab with its adsorbate, and any that ran out of memory. The references' had like inputs, and are left out with their warnings. The first steps were stopped after six on purpose, which the DFT code can call a failure.", "run_times": ["relaxations with a learned potential, and not DFT (127 atoms): 48 s on one shared H100.", "search for poses with the learned potential PET-MAD-S 1.6.0 and D3 (127 atoms): 919 s on 16 vCPUs (AMD EPYC).", "r²SCAN+rVV10 first steps from several poses in the DFT code, 4 runs (127 atoms): 112 to 451 s each on 8 vCPUs (AMD EPYC, Intel Xeon).", "r²SCAN+rVV10 relaxation, 2 runs (127 atoms): 163 to 174 s each on 8 vCPUs (AMD EPYC, Intel Xeon).", "r²SCAN+rVV10 single point, 2 runs (127 atoms): 321 to 440 s each on 8 vCPUs (Intel Xeon).", "rev-vdW-DF2 and RPBE single points, 2 runs (127 atoms): 38 to 287 s each on 8 vCPUs (AMD EPYC, Intel Xeon).", "HSE06 single point, 2 runs (127 atoms): 730 to 1,008 s each on 8 vCPUs (Intel Xeon).", "ωB97M-V single point, 2 runs (127 atoms): 1,359 to 2,116 s each on 8 vCPUs (AMD EPYC, Intel Xeon)."]}